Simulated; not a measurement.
{"formula": "ErPtZn", "space_group": "Pnma", "property": "relaxed structure and formation energy", "method": {"name": "r²SCAN", "program": "our DFT code", "known_error": "On compounds of trivalent lanthanides with 4f in the core in our tests, it missed measured volumes by 1.5% and five formation enthalpies by 0.1 eV per atom on average. Its competing phases and elements may have used one too. Put on one zero, their energies agreed within 0.13 meV per atom in nine of ten, but about one magnetic run in fifty ended in another state."}, "notes": ["A learned potential took the relaxation's first steps, and DFT finished it. No distortion of lower symmetry was looked for, except any that an order of spins or orbitals brings, so the crystal may be unstable against one.", "The values with spin–orbit coupling rest on a further run, with no atom moved. All the others leave it out. In our tests on six compounds, our DFT code and VASP differed by 0.01 eV per atom on average in the coupling's effect on the formation energy. The coupling's change in the states at the Fermi level is from a coarse mesh of k-points, which in our tests left it up to 0.06 per eV per atom off.", "The hull is built from a list of measured and predicted phases of these elements, in the same method. Most of those were relaxed by a learned potential and then loosely by DFT, which in a few left the potential's cell as it was.", "The states at the Fermi level are averaged over about 0.1 eV.", "Er is calculated as trivalent, with its 4f electrons held in the core, so their moment and levels are left out. Its PAW file is pslibrary's, regenerated with an added f projector that was set by agreement with VASP.", "Holding 4f in the core leaves false steps in formation energy from one lanthanide to the next. The energy above the hull mostly cancels these steps. A frozen 4f shell overstates the lanthanides' contraction. In our r²SCAN tests against measured cells, insulators' volumes were typically 2% too large with Pr or Nd and 1 to 2% too small with Dy to Tm, against 0.5% too large with Y, La or Lu.", "Its values with spin–orbit coupling are our DFT code's without it, plus the changes that VASP finds in r²SCAN, since our DFT code can't add it with our PAW files that hold 4f electrons in the core."], "caution": "Some of these results are doubtful; see the notes after them.", "values": {"formation_energy_eV_per_atom": -1.087, "energy_above_hull_meV_per_atom": 0, "band_gap_eV": 0.0, "states_at_fermi_level_per_eV_per_atom": 0.43, "unenhanced_sommerfeld_coefficient_mJ_per_K2_per_mol_of_atoms": 1.0, "density_g_per_cm3": 12.57, "volume_Å3_per_atom": 18.83, "magnetic_order_without_4f_moments": "none", "formation_energy_with_spin_orbit_eV_per_atom": -1.073, "band_gap_with_spin_orbit_eV": 0.0, "states_at_fermi_level_with_spin_orbit_per_eV_per_atom": 0.44, "dimensions_of_bonding": 3, "is_polar": false, "nearest_neighbours_Å": {"Pt–Zn": 2.65, "Er–Pt": 2.86}, "neighbours": {"Er": "5 Pt (1 at 2.86, 2 at 2.91 and 2 at 2.92 Å), 6 Zn (3 at 3.13, 2 at 3.15 and 1 at 3.47 Å) and 4 Er (2 at 3.59 and 2 at 3.68 Å)", "Pt": "4 Zn (2 at 2.65, 1 at 2.67 and 1 at 2.69 Å) and 5 Er (1 at 2.86, 2 at 2.91 and 2 at 2.92 Å)", "Zn": "4 Pt (2 at 2.65, 1 at 2.67 and 1 at 2.69 Å), 2 Zn at 2.93 Å and 6 Er (3 at 3.13, 2 at 3.15 and 1 at 3.47 Å) [distorted cuboctahedron]"}, "lowest_mixture_of_other_formulas": [{"formula": "ErPt", "space_group": "Pnma", "share_of_atoms": 0.453, "formation_energy_eV_per_atom": -1.438, "structure_is_from": "the Materials Project"}, {"formula": "Er3Pt4Zn4", "space_group": "Immm", "share_of_atoms": 0.293, "formation_energy_eV_per_atom": -0.995, "structure_is_by_analogy": true}, {"formula": "Er2Zn17", "space_group": "R-3m", "share_of_atoms": 0.253, "formation_energy_eV_per_atom": -0.272, "structure_is_from": "the Materials Project"}], "energy_above_that_mixture_meV_per_atom": -75}, "structure": {"cell": {"a": 6.869, "b": 4.056, "c": 8.113}, "sites": [["Er", "4c", 0.0454, 0.25, 0.1851], ["Pt", "4c", 0.2493, 0.25, 0.8773], ["Zn", "4c", 0.1344, 0.25, 0.5631]], "relaxed_in": "r²SCAN", "before_relaxation": {"source": "a calculated one from the Materials Project", "space_group": "Pnma", "cell": {"a": 6.89, "b": 4.049, "c": 8.125}, "sites": [["Er", "4c", 0.0454, 0.25, 0.1853], ["Pt", "4c", 0.249, 0.25, 0.8774], ["Zn", "4c", 0.1343, 0.25, 0.5632]]}}, "notes_on_the_results": {"notes": ["The formation energy is relative to hcp Er (taken without spin, though weak 5d moments would lower it by about 20 meV per atom), fcc Pt and hcp Zn.", "Learned potentials relaxed some other structures of this formula and put them higher, and DFT didn't calculate them, so one may still be lower. The nearest is in space group P-62m, and is estimated to lie about 15 meV per atom higher.", "The relaxed crystal is itself among the listed phases, one from the Materials Project, and the Materials Project or the COD lists a sample in its space group.", "No lower state came from starting with parallel or opposed spins."]}, "run_times": {"relaxation_and_ground_state": ["Our DFT code, r²SCAN single point, 8 runs (12 atoms): from 12 s (144 k-points, light settings) to 39 s (144 k-points, spin-polarised, light settings) on 4 vCPUs (AMD EPYC), summing to 3.7 min.", "Our DFT code, r²SCAN single point, 3 runs (spin-polarised, light settings): from 12 s (12 atoms, 144 k-points) to 23 s (24 atoms, 72 k-points) on 16 vCPUs (AMD EPYC), summing to 56 s.", "Our DFT code, r²SCAN relaxation (12 atoms, 168 k-points, 7 steps): 21 s on 16 vCPUs (AMD EPYC).", "Our DFT code, r²SCAN single point with band energies (12 atoms, 200 k-points, bands at 198 k-points): 15 s on 16 vCPUs (AMD EPYC)."]}}